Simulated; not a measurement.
{"formula": "EuO", "space_group": "Fm-3m", "property": "sound speeds, the Debye temperature, and rough estimates of the thermal conductivity", "method": {"name": "Christoffel's equation for sound, starting from the crystal as relaxed in LDA", "program": "dft", "run_in": "LDA", "by_quantity": ["Debye temperature, longitudinal speed of sound, transverse speed of sound: LDA, from the elastic constants"], "in_general": "The elastic constants, from strained cells in the ground state's own method, give the speeds and the Debye temperature. Cahill's model gives the conductivity of a glass, and Slack's formula a rough one for the crystal, with no scattering calculated and the anharmonicity guessed from Poisson's ratio. In our test on 51 measured crystals, with r²SCAN's elastic constants, Slack's was typically off by a factor of 2.6, either way. The ground state's own program gives the stresses. Our own scripts fit the elastic constants to them, and apply the published formulas.", "caveats": ["The ground state's runs didn't search the filling of the open d or f shell, so a state of lower energy, perhaps with a gap, may have been missed."]}, "values": {"longitudinal_sound_speed_of_a_polycrystal_in_km/s": 4.95, "shear_sound_speed_of_a_polycrystal_in_km/s": 2.87, "Debye_mean_of_the_sound_speeds_in_km/s": 3.16, "highest_sound_speed_in_any_direction_in_km/s": 5.41, "lowest_sound_speed_in_any_direction_in_km/s": 2.55, "acoustic_impedance_of_a_polycrystal_in_MRayl": 46.9, "Debye_temperature_from_the_elastic_constants_in_K": 384, "least_lattice_thermal_conductivity_at_300_K_by_Cahill's_model_in_W/(m_K)": 0.89, "lattice_thermal_conductivity_at_300_K_by_Slack's_formula_in_W/(m_K)": null}, "structure": {"cell": {"a": 4.904}, "sites": [["Eu", "4a", 0, 0, 0], ["O", "4b", 0.5, 0.5, 0.5]], "relaxed_in": "LDA", "starting_structure": "a measured one from the Crystallography Open Database"}, "notes_on_the_results": {"notes": ["Sound, from the elastic constants by the DFT code's LDA: in a polycrystal 4.95 km/s lengthwise and 2.87 in shear, from a bulk modulus of 128 GPa, a shear modulus of 78.1 GPa and a density of 9.46 g/cm³. Its acoustic impedance is 46.9 MRayl.", "The three waves' speeds in km/s are 5.41, 2.55 and 2.55 along a. Over all directions they range from 2.55 to 5.41.", "Debye temperature: 384 K, from a mean speed of 3.16 km/s, which is over the single crystal's directions and weights the slowest waves most.", "Cahill's model gives 0.89 W/(m K) at 300 K for the conductivity that its lattice would have as a glass, which is roughly the least that it could have.", "In LDA it is a metal, whose electrons carry and scatter heat, so Slack's estimate is left out."]}, "run_times": {"this_calculation": ["LDA relaxation in a fixed cell for the elastic constants, 2 runs (2 atoms, 24×24×24 k-mesh, spin-polarised, 1 step): 14 to 20 s each on 16 vCPUs (Intel Xeon).", "LDA relaxation in a fixed cell for the elastic constants (2 atoms, 24×24×24 k-mesh, spin-polarised, 1 step): 33 s on 4 vCPUs (Intel Xeon).", "Together these used 11 vCPU-minutes."]}}